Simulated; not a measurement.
{"formula": "AlCrWO6", "space_group": "P-31c", "property": "electric field gradients and quadrupole couplings", "method": {"name": "r²SCAN+U (U = 1 eV on Cr and 3 eV on W)", "program": "dft", "known_error": "In our tests on 74 crystals, none a known magnet or with a U, 83 quadrupole couplings lay typically 10% from the measured ones, but small ones can be far off, and in four salts with nearly degenerate d orbitals Fe's Mössbauer splittings were mostly 1.6 to 3 times too large."}, "notes": ["The gradients are for atoms at rest. Vzz is the tensor's principal value of largest size. A coupling is the size of eQVzz/h, for the isotope's tabulated quadrupole moment Q (Stone, IAEA, INDC(NDS)-0833, 2021).", "Spin–orbit coupling is left out, which can move the gradients at and beside W. In our tests it moved some heavy elements' by next to nothing, and Bi's in Bi₂Se₃ by over half.", "We haven't compared a gradient at W with measurement, so the known error doesn't cover it.", "The gradients are those of the magnetic state, whose order, uneven filling of the orbitals or slight distortion can give a site a gradient or an asymmetry that the structure's symmetry forbids. Where it makes a site's atoms differ, the largest is given. An NQR line leaves out the hyperfine field of that order, which would split it.", "The remaining notes are on the crystal's structure and ground state.", "In our tests on oxides, the gap in r²SCAN with a U missed measured ones by 0.5 eV on average, and was about as often too wide as too narrow.", "r²SCAN+U can choose the wrong magnetic order, or give one to a crystal that really has none."], "structure": {"cell": {"a": 4.891, "c": 8.639}, "sites": [["Al", "2c", "1/3", "2/3", 0.25], ["Cr", "2b", 0, 0, 0], ["W", "2d", "2/3", "1/3", 0.25], ["O", "12i", 0.0027, 0.3442, 0.1313]], "relaxed_in": "r²SCAN+U (U = 1 eV on Cr and 3 eV on W)", "starting_structure": "a calculated one from the Alexandria database"}, "values": {"sites": {"Al": {"Vzz_1e21_V_per_m2": 0.104, "asymmetry": 0.0, "Vzz_axis": "along c", "isotope": "27Al", "quadrupole_coupling_size_MHz": 0.369, "highest_NQR_line_MHz": 0.111}, "Cr": {"Vzz_1e21_V_per_m2": 0.196, "asymmetry": 0.13, "isotope": "53Cr", "quadrupole_coupling_size_MHz": 0.711, "highest_NQR_line_MHz": 0.357}, "W": {"Vzz_1e21_V_per_m2": 14.4, "asymmetry": 0.0}, "O": {"Vzz_1e21_V_per_m2": 4.57, "asymmetry": 0.8, "isotope": "17O", "quadrupole_coupling_size_MHz": 2.83, "highest_NQR_line_MHz": 0.773}}}, "ground_state": {"method": "r²SCAN+U", "program": "dft", "energy_above_hull_meV_per_atom": 91, "magnetic_order": "antiferromagnetic"}, "notes_on_the_results": {"notes": ["By Löwdin's projections, Al's p orbital along the axis of Vzz holds 0.43 electrons, and the two across it 0.45 each on average. These counts move charge from anions to cations, so they compare only between sites with like neighbours, and to about 0.03 electron. In our tests an imbalance of under 0.2 electron followed the gradient poorly."]}, "run_times": {"this_property": ["r²SCAN+U single point with electric field gradients (36 atoms, 160 k-points, spin-polarised): 25 s on 16 vCPUs (AMD EPYC).", "r²SCAN+U single point (36 atoms, 160 k-points, spin-polarised): 40 s on 16 vCPUs (AMD EPYC).", "Together these used 17 vCPU-minutes."]}}